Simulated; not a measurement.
{"formula": "MgRhPt3", "space_group": "Cmcm", "property": "Bader charges", "method": {"name": "r²SCAN, with Bader's analysis of the density", "program": "our DFT code", "known_error": "In our tests on over 100 crystals, our DFT code's and VASP's mean charges of an element differed by 0.01 e in the median, and by about 0.3 e at most, in perchlorates, where our DFT code's match a calculation with all the electrons."}, "notes": ["Sites are numbered by element in the order of the structure's list, and are given only where an element's atoms differ by 0.05 e or more.", "A Bader charge is not an oxidation state: in a salt it's usually smaller, and in an alloy it also counts how the atoms share the space.", "Our own script averages the atoms' charges, and gives any maximum of the density on a bond between two like atoms of a non-metal or metalloid to those atoms.", "Electrons between the atoms, as in an electride, count as an atom's unless the density has a maximum there.", "The values leave out spin–orbit coupling."], "structure": {"cell": {"a": 3.875, "b": 19.741, "c": 3.906}, "sites": [["Mg", "4c", 0, 0.1488, 0.25], ["Rh", "4c", 0, 0.349, 0.25], ["Pt", "4c", 0, 0.5504, 0.25], ["Pt", "4c", 0, 0.7513, 0.25], ["Pt", "4c", 0, 0.9459, 0.25]], "relaxed_in": "r²SCAN", "starting_structure": "a calculated one from the Alexandria database"}, "values": {"mean_charges_e": {"Mg": 1.65, "Rh": -0.19, "Pt": -0.49}, "charges_of_unlike_sites_e": {"Pt1": -0.37, "Pt2": -0.7, "Pt3": -0.39}, "mean_basin_volumes_Å3": {"Mg": 4.9, "Rh": 16.2, "Pt": 17.9}}, "ground_state": {"method": "r²SCAN", "program": "our DFT code", "energy_above_hull_meV_per_atom": 87, "magnetic_order": "none"}, "run_times": {"this_property": ["Our DFT code, r²SCAN single point with Bader charges (10 atoms, 640 k-points): 40 s on 4 vCPUs (Intel Xeon)."]}}